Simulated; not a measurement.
{"kind": "the pinning of a ferroelectric domain wall by a point defect", "material": "AlN", "phase": "wurtzite (P6₃mc), whose non-polar parent has flat hexagonal layers. That phase is assumed, and needn't be the stable one, nor switch in practice", "condition": "a bulk crystal strained across its polar axis, by +2% in both directions, with c relaxed, as in a film", "wall": "180° wall on (10-10), the zigzag inversion boundary IDB*", "defect": "Y in place of Al, neutral", "site": "at (0.333, 0.667, 0) of the non-polar parent's cell", "method": "Plane-wave PAW DFT at 0 K, with no applied field and no zero-point energy, in our DFT code, whose builds are named with the runs below. The main method is r²SCAN+rVV10, on whose forces the structures were relaxed. The periodic cell has 216 sites and two walls, and is 25 Å long. Its vectors are held at the clean cell's, midway through a step. The defect repeats every 9.5 Å along the wall, one to 93 Å², and every energy is for that area. One wall was put at 4 places, 2.7 Å apart. At each, the defect began on its own site, wherever the switching had carried that, and its diffusion wasn't searched. Deep in a domain the defect lies 7.3 Å or more from either wall. Each time DFT relaxed it, the learned potential PET-MAD then relaxed 11 shaken copies, and DFT tried the lowest other forms that it found, and those from the wall's other places, if any. A wall's stated distance leaves out any slide or lean of under a fifth of a step. At its lowest place, the host's moves and any empty site count from a clean cell whose wall lies only about there, which can shift them by 0.1 Å or more. A climbing elastic band joins each place to the next. It began on the clean wall's path, and on another too where PET-MAD found a lower one from other orders of the moving rows. The wall was held flat, so that all the rows of atoms in one plane reverse together, and PET-MAD proposed the band's steps. A wall that moves row by row meets lower barriers. The values in r²SCAN, PBEsol, LDA and HSE06 are single points on the main method's structures, stretched to each one's own lattice, which tend to agree better than separate relaxations would. Our DFT code's energies are on a shifted 2×2×1 k-mesh, at a cutoff of 540 eV (510 in HSE06). Its search for lower electronic states was on for each of those points, which were closed shells, without spin.", "numerical_checks": "For 55 cases in AlN, GaN and ZnO, a cell of 1.5 or 2 times the area, with longer columns, changed 54 bindings by 0.012 eV on average (7% of their mean size, and 0.15 eV at most, though some under 0.04 eV rose by half or more), and one by 0.22 eV, or 46% (GaN's N vacancy with a charge of +3, which took another form in the wider cell). But the barrier through the defect, less the clean wall's, fell in 46 of the 47 that have one, on average by about 100% of its mean size, and in nine enough to change its sign. For three defects in PbTiO₃, at 2.25 times the area, those two changes were 27% and 87%. For six at HfO₂'s Pbca wall, at twice the area, they were 7% and 104%, and for a charged vacancy the second changed sign. At another of HfO₂'s (010) walls three bindings fell by 8 to 38%, most for a charged vacancy that had held the wall partway through a step. So barriers, and such bindings, hold only for the cell that is named. Other walls of fluorites, and the niobates, hadn't been compared so. In 16 cases VASP's bindings on the same structures differed by 4% on average. Three times as many shaken copies changed none of 15 defects in AlN, HfO₂ and PbTiO₃ by over 1 meV, but shakes can miss a lower form altogether. Only fluorites can have had such starts, and the method says if they did. ", "series": ["The 180° wall on (10-10), the zigzag inversion boundary IDB*, in AlN, a bulk crystal strained across its polar axis, by +2% in both directions, with c relaxed, as in a film, with a defect at (0.333, 0.667, 0) of the non-polar parent's cell, in a supercell of 216 sites, changing the defect", "The 180° wall on (10-10), the zigzag inversion boundary IDB*, in AlN, with Y in place of Al, neutral, at (0.333, 0.667, 0) of the non-polar parent's cell, changing the biaxial strain"], "lab_check": "No measured barrier or binding energy was found, nor any directly measured wall energy, so those are unchecked. The main method met five of six marks on walls' structure and gap, which were set beforehand. At GaN's (10-10) wall one domain's Ga layers lie 7.5 pm along c from the other's N layers, against a measured 8 ± 1 (7% less), and the wall expands by 4.7 pm, against 0 ± 4, which is the miss (1.7% of the planes' spacing; Labat et al., doi:10.1021/acsnano.5b03857). That plane is lower than (11-20), as is seen. The gap there is unchanged within 0.4%, where luminescence suggests a fall of 0.55% (arXiv:1607.04036). That met its mark only barely, so small changes of a gap shouldn't be trusted. In GaN with 31% Sc, the steps between facing columns are 2% larger for the metals, and 15% smaller for N, than those imaged in a film that its authors modelled at that share (arXiv:2312.08645).", "frame": "The wall lies in the xy plane, with the domain A above it and B below, and a step moves it upwards, so that B grows. From the non-polar parent, A's cations are shifted against its anions towards +x, and B's towards −x, and at a 90° wall both towards +z as well. A row is a line of atoms along x.", "meanings": "The binding energy is how far the lowest of the wall's places lies below the defect deep in the domain that it prefers. It's about zero or negative for a defect that repels the wall. The highest climb is the largest rise from any place to a later one as the wall passes, where steps beyond those calculated are taken to have the clean barrier.", "binding_energy_eV": {"r²SCAN+rVV10": 0.148, "r²SCAN": 0.141, "PBEsol": 0.157, "LDA": 0.164, "HSE06": 0.155}, "energy_deep_in_B_less_that_deep_in_A_eV": {"r²SCAN+rVV10": 0.0, "r²SCAN": 0.0, "PBEsol": 0.0, "LDA": 0.0, "HSE06": 0.0}, "clean_wall's_barrier_eV": {"r²SCAN+rVV10": 2.525, "r²SCAN": 2.541, "PBEsol": 2.288, "LDA": 2.367, "HSE06": 2.491}, "barrier_of_the_step_through_the_defect_upwards_and_downwards_eV": {"r²SCAN+rVV10": [2.77, 2.564], "r²SCAN": [2.789, 2.591], "PBEsol": [2.492, 2.296], "LDA": [2.578, 2.372], "HSE06": [2.733, 2.529]}, "highest_climb_to_pass_the_defect_upwards_and_downwards_eV": {"r²SCAN+rVV10": [2.77, 2.674], "r²SCAN": [2.789, 2.682], "PBEsol": [2.492, 2.445], "LDA": [2.578, 2.532], "HSE06": [2.733, 2.646]}, "agreement": "The methods agree on the sign of the defect's binding energy to the wall, and span 14% of the largest value. The methods agree on the sign of the barrier of the step through the defect, as the mean of its two directions, less the clean wall's, and span 29% of the largest value. The methods agree on the sign of the highest climb to pass the defect, in the harder direction, less the clean wall's barrier, and span 17% of the largest value.", "as_the_wall_passes": {"states": ["defect deep in A", "wall 3.7 Å below the defect", "top of band 1", "wall 0.9 Å below the defect", "top of band 2", "wall 1.8 Å above the defect", "top of band 3", "wall 4.6 Å above the defect", "defect deep in B"], "energies_eV": {"r²SCAN+rVV10": [0.0, -0.02, 2.485, -0.148, 2.622, 0.057, 2.542, 0.004, 0.0], "r²SCAN": [0.0, -0.021, 2.503, -0.141, 2.648, 0.057, 2.556, 0.004, 0.0], "PBEsol": [0.0, -0.014, 2.234, -0.158, 2.334, 0.039, 2.304, 0.003, 0.0], "LDA": [0.0, -0.015, 2.311, -0.164, 2.414, 0.042, 2.384, 0.003, 0.0], "HSE06": [0.0, -0.017, 2.44, -0.156, 2.577, 0.048, 2.507, 0.004, 0.0]}}, "in_r²SCAN+rVV10": {"clean_wall_energy_mJ_per_m2": 232, "single_domain": {"lattice_Å": {"a": 3.166, "c": 4.914}, "tensile_stress_GPa": {"a": 9.0, "c": 0.0}, "change_of_polarisation_as_the_wall_passes_by_Berry_phases_µC_per_cm2": 251.0}, "deep_in_A": {"Y in place of Al": {"distances_to_the_nearest_counter_ions_Å": [2.17, 2.17, 2.18, 2.22, 2.8], "Bader_charge": 1.98}, "furthest_move_of_a_host_atom": "N, by 0.32 Å"}, "deep_in_B": {"Y in place of Al": {"distances_to_the_nearest_counter_ions_Å": [2.17, 2.17, 2.18, 2.22, 2.8], "Bader_charge": 1.98}, "furthest_move_of_a_host_atom": "N, by 0.32 Å"}, "at_the_lowest_of_the_wall's_places": {"Y in place of Al": {"distances_to_the_nearest_counter_ions_Å": [2.17, 2.17, 2.18, 2.3, 2.62], "Bader_charge": 1.99}, "furthest_move_of_a_host_atom": "N, by 0.32 Å"}}, "from_the_last_filled_level_to_the_first_empty_one_on_the_k-mesh_deep_in_A_deep_in_B_and_at_the_lowest_place_eV": {"r²SCAN+rVV10": [5.15, 5.15, 4.98], "HSE06": [5.9, 5.9, 5.78], "with_the_walls_and_no_defect": {"r²SCAN+rVV10": 5.14, "HSE06": 5.9}}, "structure_in_r²SCAN+rVV10": {"about": "The atoms within 3.9 Å of the defect at the lowest of the wall's places, in Å from it.", "atoms": ["Y 0.000 0.000 0.000", "N -0.381 1.824 1.103", "N -0.381 -1.824 1.103", "N 0.240 0.000 -2.168", "N 2.298 0.000 -0.022", "N -2.624 0.000 0.056", "Al 2.132 0.000 -1.936", "Al -2.247 -1.671 1.008", "Al -2.247 1.671 1.008", "Al 0.267 -3.212 0.071", "Al 0.267 3.213 0.071", "Al 0.266 -1.632 2.837", "Al 0.266 1.633 2.837", "Al -0.368 1.609 -2.850", "Al -0.368 -1.610 -2.850", "Al 2.753 -1.576 0.922", "Al 2.753 1.576 0.922", "Al -2.813 0.000 -1.893", "N 0.167 3.153 -1.859", "N 0.167 -3.153 -1.859", "N -0.290 0.000 3.692", "N 2.198 -3.165 0.040", "N 2.198 3.165 0.040", "N 2.173 -1.585 2.767", "N 2.173 1.586 2.767"]}, "run_times": ["r²SCAN+rVV10 relaxation of the unit cell in our DFT code, with starts or steps proposed by the learned potential PET-MAD, and its Berry phases, 2 runs (4 atoms): 26 to 32 s each on 8 vCPUs (AMD EPYC).", "r²SCAN+rVV10 relaxations and elastic bands of a clean wall in our DFT code, with starts or steps proposed by the learned potential PET-MAD (36 atoms): 250 s on 8 vCPUs (AMD EPYC).", "r²SCAN+rVV10 single points in our DFT code, with a search for lower electronic states (36 atoms): 34 s on 8 vCPUs (AMD EPYC).", "r²SCAN+rVV10 relaxations and elastic bands of the clean wall in the defect's cell, in our DFT code, with starts or steps proposed by the learned potential PET-MAD (216 atoms): 1,580 s on 16 vCPUs (AMD EPYC).", "r²SCAN+rVV10 relaxations of the defect with the wall at one place, in our DFT code, with starts or steps proposed by the learned potential PET-MAD, 6 runs (216 atoms): 109 to 206 s each on 16 vCPUs (AMD EPYC, Intel Xeon).", "r²SCAN+rVV10 relaxations in our DFT code, where the defect's forms at the wall's places differed, from each other's: 6 s on 16 vCPUs (AMD EPYC).", "r²SCAN+rVV10 elastic bands of one step of the wall, in our DFT code, with starts or steps proposed by the learned potential PET-MAD, 3 runs (216 atoms): 2,455 to 4,617 s each on 16 vCPUs (Intel Xeon).", "r²SCAN+rVV10 single points in our DFT code, with a search for lower electronic states, 2 runs (216 atoms): 282 to 2,135 s each on 16 vCPUs (AMD EPYC, Intel Xeon).", "r²SCAN relaxation of the unit cell in our DFT code, with starts or steps proposed by the learned potential PET-MAD, and its Berry phases, 2 runs (4 atoms): 22 to 35 s each on 8 vCPUs (AMD EPYC).", "r²SCAN single points in our DFT code, with a search for lower electronic states, 2 runs (216 atoms): 124 to 1,797 s each on 16 vCPUs (AMD EPYC, Intel Xeon).", "PBEsol relaxation of the unit cell in our DFT code, with starts or steps proposed by the learned potential PET-MAD, and its Berry phases, 2 runs (4 atoms): 20 to 24 s each on 8 vCPUs (AMD EPYC).", "PBEsol single points in our DFT code, with a search for lower electronic states, 2 runs (216 atoms): 152 to 443 s each on 16 vCPUs (AMD EPYC, Intel Xeon).", "LDA relaxation of the unit cell in our DFT code, with starts or steps proposed by the learned potential PET-MAD, and its Berry phases, 2 runs (4 atoms): 17 to 24 s each on 8 vCPUs (AMD EPYC).", "LDA single points in our DFT code, with a search for lower electronic states, 2 runs (216 atoms): 189 to 592 s each on 16 vCPUs (Intel Xeon).", "HSE06 relaxation of the unit cell in our DFT code, with starts or steps proposed by the learned potential PET-MAD, 2 runs (4 atoms): 19 to 27 s each on 8 vCPUs (AMD EPYC).", "HSE06 single points in our DFT code, with a search for lower electronic states, 2 runs (216 atoms): 5,883 to 7,383 s each on 16 vCPUs (Intel Xeon)."]}